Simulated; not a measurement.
{"formula": "BiSbO3", "space_group": "Pnnm", "property": "Seebeck coefficient against doping and temperature", "of": {"carriers": "holes"}, "method": {"name": "Boltzmann equation at a constant relaxation time, on r²SCAN's bands with spin–orbit coupling and without rVV10", "program": "The DFT code and BoltzTraP2 26.3.1", "known_error": "In our only tests with gaps over 1 eV in r²SCAN, on three oxides and TiCoSb, whose gaps reach 2.2 eV, it fell short of all 14 measured coefficients, typically by a third. Our checks add no k-points between the lines that a note describes, so a value can occasionally be off by several times what they show, above all where many bands cross near an edge, as in a supercell."}, "notes": ["Each mass is that of one parabolic band with as many holes and the same conductivity or Seebeck coefficient.", "While one sign of carrier conducts, the coefficient depends on how the relaxation time changes with energy, and not on its length. The second set of values has scattering in proportion to the density of states, which in doped crystals missed measurements by more, nearly always falling short, and sometimes had the wrong sign.", "Doping only moves the Fermi level in the static crystal's bands, which is crude at 10²¹ per cm³. Phonon drag and polarons are left out, and whether the crystal can be so doped or so heated isn't calculated.", "The remaining notes are on the crystal's structure and ground state.", "Without spin–orbit coupling, a wide gap in r²SCAN+rVV10 of an oxide of Bi is typically within about 10% of the measured edge of absorption.", "With spin–orbit coupling a gap in r²SCAN+rVV10 is usually too narrow, so it needn't be nearer the real one than the gap without."], "caution": "Some of these results are doubtful; see the notes after them.", "values": {"net_doping_per_cm3": [1e+18, 1e+19, 1e+20, 1e+21], "seebeck_coefficient_microvolt_per_K": {"300 K": [694, 496, 300, 126], "600 K": [789, 591, 394, 204], "900 K": [830, 632, 434, 238]}, "seebeck_coefficient_with_scattering_by_density_of_states_microvolt_per_K": {"300 K": [633, 435, 240, 64], "600 K": [732, 534, 337, 154], "900 K": [794, 595, 398, 208]}, "seebeck_coefficient_by_axis_microvolt_per_K": {"a": {"300 K": [692, 494, 297, 122], "600 K": [783, 585, 387, 198], "900 K": [825, 626, 428, 233]}, "b": {"300 K": [676, 478, 290, 164], "600 K": [807, 609, 412, 225], "900 K": [851, 652, 454, 258]}, "c": {"300 K": [694, 496, 301, 126], "600 K": [790, 591, 394, 205], "900 K": [830, 632, 434, 238]}}, "conductivity_over_relaxation_time_1e18_per_ohm_m_s": {"300 K": [0.019, 0.19, 1.8, 15], "600 K": [0.013, 0.13, 1.3, 12], "900 K": [0.01, 0.1, 1.0, 9.7]}, "conductivity_over_relaxation_time_by_axis_1e18_per_ohm_m_s": {"a": {"300 K": [0.0057, 0.057, 0.56, 4.5], "600 K": [0.0038, 0.038, 0.38, 3.4], "900 K": [0.003, 0.029, 0.29, 2.7]}, "b": {"300 K": [0.00093, 0.0092, 0.086, 0.67], "600 K": [0.00067, 0.0067, 0.066, 0.62], "900 K": [0.00058, 0.0058, 0.058, 0.56]}, "c": {"300 K": [0.05, 0.5, 4.9, 40], "600 K": [0.035, 0.35, 3.4, 31], "900 K": [0.028, 0.28, 2.7, 26]}}, "fermi_level_below_the_valence_band_top_eV": {"300 K": [-0.15, -0.09, -0.03, 0.05], "600 K": [-0.36, -0.24, -0.12, 0.01], "900 K": [-0.59, -0.41, -0.23, -0.05]}, "conductivity_mass_in_electron_masses": {"300 K": [1.5, 1.5, 1.5, 1.9], "600 K": [2.2, 2.2, 2.2, 2.4], "900 K": [2.7, 2.7, 2.7, 2.9]}, "seebeck_mass_in_electron_masses": {"300 K": [4.7, 4.7, 4.7, 4.8], "600 K": [4.9, 4.9, 4.9, 5.0], "900 K": [4.5, 4.5, 4.5, 4.4]}, "highest_power_factor_over_relaxation_time_1e10_W_per_m_K2_s": {"300 K": 25, "600 K": 49, "900 K": 55}, "doping_at_that_power_factor_per_cm3": {"300 K": 6e+20, "600 K": 1e+21, "900 K": 1e+21}, "seebeck_coefficient_at_that_power_factor_microvolt_per_K": {"300 K": 162, "600 K": 204, "900 K": 238}, "gap_of_these_bands_eV": 2.89}, "structure": {"cell": {"a": 5.78, "b": 14.2, "c": 4.263}, "sites": [["Bi", "4g", 0.237, 0.0923, 0], ["Sb", "4g", 0.1883, 0.3554, 0], ["O", "4g", 0.0896, 0.2257, 0], ["O", "4g", 0.1383, 0.5984, 0], ["O", "4g", 0.4032, 0.8751, 0]], "relaxed_in": "r²SCAN+rVV10", "starting_structure": "a guess, made by putting other elements into another crystal's structure, and relaxing or resizing it with learned potentials"}, "ground_state": {"method": "r²SCAN+rVV10", "program": "dft", "energy_above_hull_meV_per_atom": 89, "magnetic_order": "none"}, "notes_on_the_results": {"notes": ["The bands have a gap of 2.89 eV, against a gap of 3.22 eV without spin–orbit coupling.", "The sums count the calculated bands' states within 1.2 eV of the band edges, with BoltzTraP2's limit on the Fermi function's argument (fd._FD_XMAX) set to 60. For the second set, our script finds the mean squared velocity at each energy in bins of 0.005 meV, on up to eight randomly shifted k-meshes.", "BoltzTraP2 interpolated the bands from 1,620 k-points that symmetry leaves distinct, and misses further points near the edges by about 1 meV. The crystal's lattice planes lie up to 14.2 Å apart, so each k-point near a band edge was put on a line of 16 across the zone, at right angles to those planes. As a check, the sums were repeated with lines of half as many, and with a Fourier series that is smoother from one line to the next, each time with other random shifts. That changes the given tables of Seebeck coefficients and conductivities by 3% or less, with a coefficient's size taken as at least 86 μV/K and at most 500.", "The values without an axis are for grains of all orientations side by side. It can conduct under 5% as well along b as it does at best, so the coefficient there is of little use.", "The highest power factor is sought among the dopings of 10¹⁷ to 10²¹ per cm³ that give the coefficient the carriers' own sign, and leave the Fermi level within 0.5 eV of the gap. At 600 and 900 K it is still rising at one of those limits.", "The remaining notes are on the crystal's structure and ground state.", "The crystal's relaxation began in space group P2_1/c with 20 atoms in the primitive cell, and ended within 0.03 Å of the higher symmetry of space group Pnnm.", "Learned potentials relaxed some other structures of this formula and put them higher, and DFT didn't calculate them, so one may still be lower."]}, "run_times": {"this_property": ["r²SCAN single point (20 atoms, 24 k-points): 15 s on 4 vCPUs (AMD EPYC).", "r²SCAN single point (20 atoms, 112 k-points): 13 s on 16 vCPUs (AMD EPYC).", "r²SCAN single point with band energies, 3 runs (20 atoms, 24 k-points): from 12 s (bands at 35 k-points) to 15 s (bands at 80 k-points) on 16 vCPUs (AMD EPYC), summing to 39 s.", "r²SCAN+SOC single point with band energies, 5 runs (20 atoms, 24 k-points): from 61 s (bands at 44 k-points) to 2.7 min (bands at 106 k-points) on 16 vCPUs (Intel Xeon), summing to 9.6 min.", "r²SCAN+SOC single point with band energies, 6 runs (20 atoms, 24 k-points, bands at 190 k-points): 99 s to 8.0 min each on 16 vCPUs (Intel Xeon), summing to 29 min.", "BoltzTraP2, band interpolation and Boltzmann transport, 3 runs (20 atoms, 16 bands): from 25 s (854 irreducible k-points) to 83 s (1,620 irreducible k-points) on 4 vCPUs (AMD EPYC), summing to 2.8 min.", "Together these used 11 vCPU-hours."]}}